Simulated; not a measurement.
{"formula": "La2Pd3PtSb4", "space_group": "P-4m2", "property": "orbital make-up of the electronic states", "method": {"name": "r²SCAN, with Löwdin's projections of the states", "program": "our DFT code", "known_error": "In our tests on 61 crystals, our DFT code and VASP agreed within 0.05 eV on a centre and 1 point on a share nine times in ten, but another choice of orbitals often changes a share by 10 to 60% of itself, and typically moves a centre by 0.1 eV, or by 0.3 for an early metal's d and 0.7 for a metal's p."}, "notes": ["Our DFT code projects the states on free atoms' orbitals, made orthogonal by Löwdin's method, and our own script averages over energy, so counts and shares are approximate.", "A shell's centre is the mean energy of the middle 80% of its filled states, over all its element's atoms, and its marks are the means around their 10% and 90% points. Its count includes its share of the bonds, so a formally empty shell has one too.", "Energies are from the Fermi level, and states are counted down to −12 eV, or −17 for La 5d, Sb 5s and Sb 5p. A shell may have gaps between its marks, so its centre is a mean and needn't be a level. Weight in a distant band can pull a mark far out, and the centre too.", "Densities of states are of both spins, and are converged to about 5%, except beside narrow peaks and in dips. Those at the Fermi level are averaged over about 0.1 eV, so beside a steep edge they take in its tail.", "The rest of the states lies in shells that aren't named, such as most elements' outer s, or in no orbital, as between the atoms. Most metals' empty p shells aren't projected on, so their neighbours' counts and shares take in part of that weight.", "The d shell of La is wide enough to take in part of the neighbours' states, so its weight in the filled states and at the Fermi level can be too high.", "The f shell of La is empty in the free atom, so its count is mixed in from other states, and its weight in the filled states and at the Fermi level depends much on the projection.", "These states are calculated without spin–orbit coupling, which would split Pt 5d and Sb 5p."], "structure": {"cell": {"a": 4.698, "c": 10.412}, "sites": [["La", "2g", 0, 0.5, 0.2398], ["Pd", "1a", 0, 0, 0], ["Pd", "2g", 0, 0.5, 0.6237], ["Pt", "1b", 0.5, 0.5, 0], ["Sb", "1c", 0.5, 0.5, 0.5], ["Sb", "1d", 0, 0, 0.5], ["Sb", "2g", 0, 0.5, 0.8734]], "relaxed_in": "r²SCAN", "starting_structure": "a calculated one from the Alexandria database"}, "values": {"filled_shells": {"La 5d": {"electrons_per_atom": 2.1, "centre_eV": -2.53, "lower_mark_eV": null, "upper_mark_eV": -0.4}, "La 4f": {"electrons_per_atom": 0.2, "centre_eV": -1.76, "lower_mark_eV": -4.9, "upper_mark_eV": -0.2}, "Pd 4d": {"electrons_per_atom": 9.3, "centre_eV": -3.63, "lower_mark_eV": -5.2, "upper_mark_eV": -1.9}, "Pt 5d": {"electrons_per_atom": 9.1, "centre_eV": -3.47, "lower_mark_eV": -5.1, "upper_mark_eV": -1.5}, "Sb 5s": {"electrons_per_atom": 1.6, "centre_eV": -9.96, "lower_mark_eV": -11.4, "upper_mark_eV": -3.7}, "Sb 5p": {"electrons_per_atom": 3.4, "centre_eV": -3.73, "lower_mark_eV": -5.9, "upper_mark_eV": -0.8}}, "states_at_the_fermi_level_per_eV_per_atom": 0.35, "mean_states_per_eV_per_atom_in_ranges_from_the_fermi_level": {"−1.5 to 0 eV": 0.56, "−0.3 to 0 eV": 0.39, "0 to 0.3 eV": 0.37, "0 to 1.5 eV": 0.44}, "shares_at_the_fermi_level_percent": {"Sb 5p": 35, "La 5d": 25, "Pd 4d": 17, "Pt 5d": 8, "La 4f": 6, "Sb 5s": 3, "the rest": 6}, "states_at_the_fermi_level_per_eV_per_atom_of_its_element": {"La 5d": 0.44, "La 4f": 0.099, "Pd 4d": 0.2, "Pt 5d": 0.28, "Sb 5s": 0.03, "Sb 5p": 0.3}}, "ground_state": {"method": "r²SCAN", "program": "our DFT code", "energy_above_hull_meV_per_atom": 23, "magnetic_order": "none"}, "notes_on_the_results": {"notes": ["Part of La 5d lies far down, among the s bands, which pull its lower mark down to −7.7 eV, so that isn't given as a value.", "Within 1.5 eV of the Fermi level the density of states, per eV and atom and averaged over about 0.1 eV, is highest (1.51) at the upper end of that range. Within 1.5 eV of the Fermi level it is lowest (0.33) at +0.35 eV."]}, "run_times": {"this_property": ["Our DFT code, r²SCAN single point with density of states (10 atoms, 256 k-points, 1,372-point k-mesh for the density of states): 45 s on 16 vCPUs (AMD EPYC)."]}}